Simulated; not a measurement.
{"formula": "Hf2VAl", "space_group": "P4/mmm", "property": "magnetic moments under pressure", "method": {"name": "r²SCAN, from cells of slightly less and more volume with the shape and atoms relaxed, at 0 K", "program": "dft", "known_error": "In our tests of r²SCAN on three strongly magnetic metals, the net moment's fall with pressure was within 12% of the measured one in two of them, but three times too small in YFe₂, and in 29 crystals whose d ln m/d ln V was 1 or more, another meta-GGA found no magnetic order in half, and typically differed by a factor of two in the rest."}, "notes": ["The values leave out spin–orbit coupling.", "The remaining notes are on the crystal's structure and ground state.", "r²SCAN can give a metal moments that are too large, or that the real one lacks, and can choose the wrong order."], "structure": {"cell": {"a": 3.378, "c": 6.508}, "sites": [["Hf", "2g", 0, 0, 0.2425], ["V", "1c", 0.5, 0.5, 0], ["Al", "1d", 0.5, 0.5, 0.5]], "relaxed_in": "r²SCAN", "starting_structure": "a calculated one from the Alexandria database"}, "values": {"log_moment_slope_with_log_volume": 1.05, "hydrostatic_bulk_modulus_GPa": 121}, "ground_state": {"method": "r²SCAN", "program": "dft", "energy_above_hull_meV_per_atom": 25, "magnetic_order": "ferromagnetic"}, "notes_on_the_results": {"notes": ["With 2% less and more volume (steps of 0.02 in ln V), and the shape and atoms relaxed, in the same magnetic order, the pressure changes by +2.52 and −2.34 GPa, which is a bulk modulus of 121 GPa. Each 1% of volume changes a by 0.32% and c by 0.37%.", "The integral of the spin density's size, which is 0.63 μB per atom, changes by −2.08% when squeezed and by +2.13% when stretched, so d ln m/d ln V is 1.05. The net moment changes by +0.003 and −0.003 μB per formula unit."]}, "run_times": {"this_property": ["r²SCAN relaxation in a fixed cell, 5 runs (4 atoms, 2,744 k-points, spin-polarised): from 17 s (2 steps) to 34 s (3 steps) on 16 vCPUs (Intel Xeon), summing to 2.2 min."]}}